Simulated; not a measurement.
{"formula": "K2MgHfS4", "space_group": "P2/m", "property": "band gap", "method": {"name": "HSE06, without phonons or spin–orbit coupling, but for the values that name the coupling", "program": "dft", "known_error": "In our tests on 150 semiconductors to which it gave 1 to 4 eV, HSE06 missed the measured gap by 0.3 eV on average, and was up to about 1 eV too narrow in ionic ones."}, "notes": ["The change that spin–orbit coupling makes to the gap is from HSE06 made self-consistent with it."], "values": {"band_gap_eV": 2.34, "gap_type": "direct", "valence_top_at": "Γ", "conduction_bottom_at": "Γ", "least_direct_gap_eV": 2.34, "band_gap_with_spin_orbit_eV": 2.3, "least_direct_gap_with_spin_orbit_eV": 2.3}, "structure": {"cell": {"a": 6.628, "b": 3.811, "c": 7.573, "beta": 107.04}, "sites": [["K", "1a", 0, 0, 0], ["K", "1e", 0.5, 0.5, 0], ["Mg", "1f", 0, 0.5, 0.5], ["Hf", "1g", 0.5, 0, 0.5], ["S", "2m", 0.2396, 0, 0.6891], ["S", "2n", 0.2776, 0.5, 0.3048]], "relaxed_in": "r²SCAN", "starting_structure": "a calculated one from the Alexandria database"}, "ground_state": {"method": "r²SCAN", "program": "dft", "energy_above_hull_meV_per_atom": 0, "band_gap_eV": 1.77, "band_gap_with_spin_orbit_eV": 1.74, "magnetic_order": "none"}, "run_times": {"this_property": ["HSE06 single point with band energies (8 atoms, 50 k-points, bands at 7 k-points): 14 s on 16 vCPUs (AMD EPYC).", "HSE06 single point (8 atoms, 30 k-points): 8 s on 16 vCPUs (Intel Xeon).", "HSE06+SOC single point (8 atoms, 30 k-points): 30 s on 16 vCPUs (AMD EPYC).", "Together these used 14 vCPU-minutes."]}}